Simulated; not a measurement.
{"formula": "LaZn5", "space_group": "P6/mmm", "property": "Bader charges", "method": {"name": "r²SCAN, with Bader's analysis of the density", "program": "our DFT code", "known_error": "In our tests on over 100 crystals, our DFT code's and VASP's mean charges of an element differed by 0.01 e in the median, and by about 0.3 e at most, in perchlorates, where our DFT code's match a calculation with all the electrons."}, "notes": ["Sites are numbered by element in the order of the structure's list, and are given only where an element's atoms differ by 0.05 e or more.", "A Bader charge is not an oxidation state: in a salt it's usually smaller, and in an alloy it also counts how the atoms share the space.", "Our own script averages the atoms' charges, and gives any maximum of the density on a bond between two like atoms of a non-metal or metalloid to those atoms.", "Electrons between the atoms, as in an electride, count as an atom's unless the density has a maximum there."], "caution": "The crystal's structure or ground state is in some doubt; see the notes after the results.", "values": {"mean_charges_e": {"La": 1.39, "Zn": -0.28}, "charges_of_unlike_sites_e": {"Zn1": -0.23, "Zn2": -0.31}, "mean_basin_volumes_Å3": {"La": 22.8, "Zn": 16.9}}, "structure": {"cell": {"a": 5.423, "c": 4.204}, "sites": [["La", "1a", 0, 0, 0], ["Zn", "2c", "1/3", "2/3", 0], ["Zn", "3g", 0.5, 0, 0.5]], "relaxed_in": "r²SCAN", "starting_structure": "a measured one from the Crystallography Open Database"}, "ground_state": {"method": "r²SCAN", "program": "our DFT code", "energy_above_hull_meV_per_atom": 1, "magnetic_order": "none"}, "notes_on_the_results": {"notes": ["The remaining notes are on the crystal's structure and ground state.", "Learned potentials relaxed some other structures of this formula and put them higher, and DFT didn't calculate them, so one may still be lower."]}, "run_times": {"this_property": ["Our DFT code, r²SCAN single point with Bader charges (6 atoms, 972 k-points): 13 s on 4 vCPUs (AMD EPYC)."]}}